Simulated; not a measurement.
{"material": "amorphous Al₀.₅Ti₀.₅O₁.₅N₀.₁₇ on 4H-SiC", "family": "amorphous insulators on GaN and silicon carbide", "design": {"channel": "4H-SiC", "host": "Ti", "guest": "Al", "share": 0.5, "nitrogen": 0.1}, "what": "one periodic stack of amorphous Al₀.₅Ti₀.₅O₁.₅N₀.₁₇ and 4H-SiC(0001), with two interfaces", "formula": "Al20Ti20C120H24N8O70Si120", "method": "Quenched from the melt with the learned potential PET-MAD, and partly relaxed in r²SCAN with the channel's inner planes held. The barriers use this stack's line-up, HSE06 edges for the channel, and dielectric-dependent PBE0 edges for the vibrating glass. The channel is two mirrored halves, whose backs are capped with hydrogen and face each other across a gap.", "check_against_measurements": {"summary": "Barriers for holes were compared with 18 photoemission values from three groups, mostly of simple oxides on GaN. A change of insulator within one group's values was 0.63 eV off, against 1.03 eV for predicting no change, but among the metal oxides alone it was hardly better than predicting no change. Barriers for electrons failed the same check (1.6 eV off, no better than no change), and oxynitrides, the interface's own dipole and the other properties are unchecked.", "properties": {"barrier for holes": {"bar": "missed, with an error in a change of 0.63 eV, where 0.5 was allowed and predicting no change gives 1.03", "least_change_taken_as_resolved": "0.65 eV"}}, "failed": {"barrier for electrons": "an error in a change of 1.63 eV, against a bar of 0.50 and 1.60 for predicting no change"}}, "known_limit": "Against 12 measured cases on GaN and SiC, ten of this method's conduction edges were within about 0.8 eV, as often high as low. MgO's was about 3 eV too low, and that of an oxide of Al and Ti 1.5 eV too high. So a change in the barrier for electrons between insulators was no better than predicting none.", "caveats": ["By our own rule, a cell is partly crystallised if its cations' strongest Bragg peak is over half a perfect crystal's. Glassy ones have 0.15 to 0.4 of it, and some lie between.", "The hybrid's gaps of these glasses can miss those of real films by about 2 eV either way. Silica's is 9.9 eV against a measured 8.9 (Afanas'ev and Stesmans, 2000), and MgO's barriers on GaN are 2.3 eV for holes and 0.1 for electrons, against a measured 1.2 and 2.8 (Supardan and colleagues, 2019)."], "why_null": "On GaN, this method put the conduction edge about 3 eV too low for MgO, and 1.5 eV too high for an oxide of Al and Ti, so it gives no barrier for electrons for insulators like those.", "against_photoemission": "This very pair wasn't compared. In the check's Al₂O₃ on 4H-SiC, the insulator's conduction edge over the channel's valence edge is 0.82 eV below one group's measured value, and the barrier for holes is 0.71 eV above one group's measured value. In the check's Al₂Hf₂O₇ on 4H-SiC, the insulator's conduction edge over the channel's valence edge is 0.24 eV below one group's measured value, and the barrier for holes is 1.01 eV above one group's measured value. Nitrogen moves the valence edge, and this design may miss by another amount.", "quench_ps": 13.8, "partly_crystallised": false, "strongest_bragg_peak_of_the_cations": 0.267, "barriers_ev": {"electrons": null, "holes": 1.771}, "r2scan_gap_at_one_k_point_ev": 1.607, "largest_force_left_ev_angstrom": 0.092, "structure_from_learned_potential": {"lattice_angstrom": [[9.228, 5.328, 0.0], [-9.228, 5.328, 0.0], [0.0, 0.0, 44.013]], "sites_fractional": [["Si", 0.9977, 0.4979, 0.6217], ["Si", 0.1672, 0.8332, 0.6204], ["Si", 0.9989, 0.0023, 0.6225], ["Si", 0.1704, 0.3356, 0.6222], ["Si", 0.3407, 0.6738, 0.6249], ["Si", 0.3303, 0.1647, 0.6219], ["Si", 0.501, 0.501, 0.6225], ["Si", 0.6695, 0.838, 0.6245], ["Si", 0.5015, 0.0007, 0.6221], ["Si", 0.6663, 0.331, 0.6223], ["Si", 0.8277, 0.6591, 0.6247], ["Si", 0.8332, 0.1668, 0.6226], ["C", 0.1685, 0.665, 0.6089], ["C", 0.3345, 0.0007, 0.6077], ["C", 0.1656, 0.1665, 0.6075], ["C", 0.3354, 0.5038, 0.6092], ["C", 0.5036, 0.8357, 0.6085], ["C", 0.4993, 0.3323, 0.6088], ["C", 0.6683, 0.6693, 0.6095], ["C", 0.8335, 0.0004, 0.6082], ["C", 0.6671, 0.1671, 0.6078], ["C", 0.8315, 0.4989, 0.608], ["C", 0.9955, 0.8309, 0.6099], ["C", 0.0017, 0.3334, 0.6087], ["Si", 0.1674, 0.6659, 0.5657], ["Si", 0.3339, 0.0004, 0.5651], ["Si", 0.1661, 0.1665, 0.5651], ["Si", 0.3338, 0.5012, 0.5659], ["Si", 0.5008, 0.8334, 0.5657], ["Si", 0.4998, 0.3331, 0.5656], ["Si", 0.6675, 0.6676, 0.5661], ["Si", 0.8328, 0.9997, 0.5655], ["Si", 0.6667, 0.1667, 0.5653], ["Si", 0.8328, 0.5, 0.5654], ["Si", 0.9982, 0.8326, 0.5659], ["Si", 0.0002, 0.3331, 0.5656], ["C", 0.1667, 0.5, 0.5513], ["C", 0.3333, 0.8333, 0.5513], ["C", 0.1667, 1.0, 0.5513], ["C", 0.3333, 0.3333, 0.5513], ["C", 0.5, 0.6667, 0.5513], ["C", 0.5, 0.1667, 0.5513], ["C", 0.6667, 0.5, 0.5513], ["C", 0.8333, 0.8333, 0.5513], ["C", 0.6667, 1.0, 0.5513], ["C", 0.8333, 0.3333, 0.5513], ["C", 0.0, 0.6667, 0.5513], ["C", 0.0, 0.1667, 0.5513], ["Si", 0.1667, 0.5, 0.5082], ["Si", 0.3333, 0.8333, 0.5082], ["Si", 0.1667, 1.0, 0.5082], ["Si", 0.3333, 0.3333, 0.5082], ["Si", 0.5, 0.6667, 0.5082], ["Si", 0.5, 0.1667, 0.5082], ["Si", 0.6667, 0.5, 0.5082], ["Si", 0.8333, 0.8333, 0.5082], ["Si", 0.6667, 1.0, 0.5082], ["Si", 0.8333, 0.3333, 0.5082], ["Si", 0.0, 0.6667, 0.5082], ["Si", 0.0, 0.1667, 0.5082], ["C", 0.1667, 0.6667, 0.4939], ["C", 0.3333, 0.0, 0.4939], ["C", 0.1667, 0.1667, 0.4939], ["C", 0.3333, 0.5, 0.4939], ["C", 0.5, 0.8333, 0.4939], ["C", 0.5, 0.3333, 0.4939], ["C", 0.6667, 0.6667, 0.4939], ["C", 0.8333, 0.0, 0.4939], ["C", 0.6667, 0.1667, 0.4939], ["C", 0.8333, 0.5, 0.4939], ["C", 0.0, 0.8333, 0.4939], ["C", 0.0, 0.3333, 0.4939], ["Si", 0.1667, 0.6667, 0.451], ["Si", 0.3333, 0.0, 0.451], ["Si", 0.1667, 0.1667, 0.451], ["Si", 0.3333, 0.5, 0.451], ["Si", 0.5, 0.8333, 0.451], ["Si", 0.5, 0.3333, 0.451], ["Si", 0.6667, 0.6667, 0.451], ["Si", 0.8333, 0.0, 0.451], ["Si", 0.6667, 0.1667, 0.451], ["Si", 0.8333, 0.5, 0.451], ["Si", 0.0, 0.8333, 0.451], ["Si", 0.0, 0.3333, 0.451], ["C", 1.0, 0.5, 0.4368], ["C", 0.1667, 0.8333, 0.4368], ["C", 0.0, 0.0, 0.4368], ["C", 0.1667, 0.3333, 0.4368], ["C", 0.3333, 0.6667, 0.4368], ["C", 0.3333, 0.1667, 0.4368], ["C", 0.5, 0.5, 0.4368], ["C", 0.6667, 0.8333, 0.4368], ["C", 0.5, 1.0, 0.4368], ["C", 0.6667, 0.3333, 0.4368], ["C", 0.8333, 0.6667, 0.4368], ["C", 0.8333, 0.1667, 0.4368], ["Si", 1.0, 0.5, 0.3938], ["Si", 0.1667, 0.8333, 0.3938], ["Si", 0.0, 0.0, 0.3938], ["Si", 0.1667, 0.3333, 0.3938], ["Si", 0.3333, 0.6667, 0.3938], ["Si", 0.3333, 0.1667, 0.3938], ["Si", 0.5, 0.5, 0.3938], ["Si", 0.6667, 0.8333, 0.3938], ["Si", 0.5, 1.0, 0.3938], ["Si", 0.6667, 0.3333, 0.3938], ["Si", 0.8333, 0.6667, 0.3938], ["Si", 0.8333, 0.1667, 0.3938], ["C", 0.1667, 0.6667, 0.3795], ["C", 0.3333, 0.0, 0.3795], ["C", 0.1667, 0.1667, 0.3795], ["C", 0.3333, 0.5, 0.3795], ["C", 0.5, 0.8333, 0.3795], ["C", 0.5, 0.3333, 0.3795], ["C", 0.6667, 0.6667, 0.3795], ["C", 0.8333, 0.0, 0.3795], ["C", 0.6667, 0.1667, 0.3795], ["C", 0.8333, 0.5, 0.3795], ["C", 0.0, 0.8333, 0.3795], ["C", 0.0, 0.3333, 0.3795], ["H", 0.1667, 0.6667, 0.3552], ["H", 0.3333, 0.0, 0.3552], ["H", 0.1667, 0.1667, 0.3552], ["H", 0.3333, 0.5, 0.3552], ["H", 0.5, 0.8333, 0.3552], ["H", 0.5, 0.3333, 0.3552], ["H", 0.6667, 0.6667, 0.3552], ["H", 0.8333, 0.0, 0.3552], ["H", 0.6667, 0.1667, 0.3552], ["H", 0.8333, 0.5, 0.3552], ["H", 0.0, 0.8333, 0.3552], ["H", 0.0, 0.3333, 0.3552], ["Si", 0.0042, 0.5067, 0.9995], ["Si", 0.1742, 0.8367, 0.0023], ["Si", 0.0001, 0.0112, 0.9987], ["Si", 0.1697, 0.3439, 0.9995], ["Si", 0.3381, 0.6711, 0.0029], ["Si", 0.3286, 0.1688, 0.9992], ["Si", 0.5058, 0.5027, 0.999], ["Si", 0.6639, 0.8344, 0.9986], ["Si", 0.4986, 0.0039, 0.0012], ["Si", 0.6683, 0.335, 0.9976], ["Si", 0.8383, 0.6694, 0.9985], ["Si", 0.8293, 0.1668, 0.9998], ["C", 0.1687, 0.6678, 0.0159], ["C", 0.3344, 0.0055, 0.0155], ["C", 0.1657, 0.1739, 0.0143], ["C", 0.3393, 0.5036, 0.0148], ["C", 0.5023, 0.8387, 0.015], ["C", 0.5015, 0.3346, 0.0126], ["C", 0.6713, 0.6701, 0.0132], ["C", 0.8308, 0.0004, 0.0136], ["C", 0.6663, 0.1704, 0.0144], ["C", 0.8347, 0.5021, 0.013], ["C", 0.0031, 0.8398, 0.0122], ["C", 0.9987, 0.3365, 0.0132], ["Si", 0.1668, 0.6664, 0.058], ["Si", 0.3337, 0.0013, 0.0577], ["Si", 0.1663, 0.1679, 0.057], ["Si", 0.3345, 0.4998, 0.0574], ["Si", 0.5009, 0.8346, 0.0576], ["Si", 0.5005, 0.3336, 0.0564], ["Si", 0.6677, 0.6673, 0.0566], ["Si", 0.8329, 0.9999, 0.0568], ["Si", 0.6667, 0.1677, 0.0571], ["Si", 0.8332, 0.5, 0.0565], ["Si", 0.0, 0.8348, 0.0565], ["Si", 0.9996, 0.3339, 0.0567], ["C", 0.1667, 0.5, 0.0714], ["C", 0.3333, 0.8333, 0.0714], ["C", 0.1667, 1.0, 0.0714], ["C", 0.3333, 0.3333, 0.0714], ["C", 0.5, 0.6667, 0.0714], ["C", 0.5, 0.1667, 0.0714], ["C", 0.6667, 0.5, 0.0714], ["C", 0.8333, 0.8333, 0.0714], ["C", 0.6667, 1.0, 0.0714], ["C", 0.8333, 0.3333, 0.0714], ["C", 0.0, 0.6667, 0.0714], ["C", 0.0, 0.1667, 0.0714], ["Si", 0.1667, 0.5, 0.1144], ["Si", 0.3333, 0.8333, 0.1144], ["Si", 0.1667, 1.0, 0.1144], ["Si", 0.3333, 0.3333, 0.1144], ["Si", 0.5, 0.6667, 0.1144], ["Si", 0.5, 0.1667, 0.1144], ["Si", 0.6667, 0.5, 0.1144], ["Si", 0.8333, 0.8333, 0.1144], ["Si", 0.6667, 1.0, 0.1144], ["Si", 0.8333, 0.3333, 0.1144], ["Si", 0.0, 0.6667, 0.1144], ["Si", 0.0, 0.1667, 0.1144], ["C", 0.1667, 0.6667, 0.1287], ["C", 0.3333, 0.0, 0.1287], ["C", 0.1667, 0.1667, 0.1287], ["C", 0.3333, 0.5, 0.1287], ["C", 0.5, 0.8333, 0.1287], ["C", 0.5, 0.3333, 0.1287], ["C", 0.6667, 0.6667, 0.1287], ["C", 0.8333, 0.0, 0.1287], ["C", 0.6667, 0.1667, 0.1287], ["C", 0.8333, 0.5, 0.1287], ["C", 0.0, 0.8333, 0.1287], ["C", 0.0, 0.3333, 0.1287], ["Si", 0.1667, 0.6667, 0.1716], ["Si", 0.3333, 0.0, 0.1716], ["Si", 0.1667, 0.1667, 0.1716], ["Si", 0.3333, 0.5, 0.1716], ["Si", 0.5, 0.8333, 0.1716], ["Si", 0.5, 0.3333, 0.1716], ["Si", 0.6667, 0.6667, 0.1716], ["Si", 0.8333, 0.0, 0.1716], ["Si", 0.6667, 0.1667, 0.1716], ["Si", 0.8333, 0.5, 0.1716], ["Si", 0.0, 0.8333, 0.1716], ["Si", 0.0, 0.3333, 0.1716], ["C", 1.0, 0.5, 0.1858], ["C", 0.1667, 0.8333, 0.1858], ["C", 0.0, 0.0, 0.1858], ["C", 0.1667, 0.3333, 0.1858], ["C", 0.3333, 0.6667, 0.1858], ["C", 0.3333, 0.1667, 0.1858], ["C", 0.5, 0.5, 0.1858], ["C", 0.6667, 0.8333, 0.1858], ["C", 0.5, 1.0, 0.1858], ["C", 0.6667, 0.3333, 0.1858], ["C", 0.8333, 0.6667, 0.1858], ["C", 0.8333, 0.1667, 0.1858], ["Si", 1.0, 0.5, 0.2288], ["Si", 0.1667, 0.8333, 0.2288], ["Si", 0.0, 0.0, 0.2288], ["Si", 0.1667, 0.3333, 0.2288], ["Si", 0.3333, 0.6667, 0.2288], ["Si", 0.3333, 0.1667, 0.2288], ["Si", 0.5, 0.5, 0.2288], ["Si", 0.6667, 0.8333, 0.2288], ["Si", 0.5, 1.0, 0.2288], ["Si", 0.6667, 0.3333, 0.2288], ["Si", 0.8333, 0.6667, 0.2288], ["Si", 0.8333, 0.1667, 0.2288], ["C", 0.1667, 0.6667, 0.2432], ["C", 0.3333, 0.0, 0.2432], ["C", 0.1667, 0.1667, 0.2432], ["C", 0.3333, 0.5, 0.2432], ["C", 0.5, 0.8333, 0.2432], ["C", 0.5, 0.3333, 0.2432], ["C", 0.6667, 0.6667, 0.2432], ["C", 0.8333, 0.0, 0.2432], ["C", 0.6667, 0.1667, 0.2432], ["C", 0.8333, 0.5, 0.2432], ["C", 0.0, 0.8333, 0.2432], ["C", 0.0, 0.3333, 0.2432], ["H", 0.1667, 0.6667, 0.2675], ["H", 0.3333, 0.0, 0.2675], ["H", 0.1667, 0.1667, 0.2675], ["H", 0.3333, 0.5, 0.2675], ["H", 0.5, 0.8333, 0.2675], ["H", 0.5, 0.3333, 0.2675], ["H", 0.6667, 0.6667, 0.2675], ["H", 0.8333, 0.0, 0.2675], ["H", 0.6667, 0.1667, 0.2675], ["H", 0.8333, 0.5, 0.2675], ["H", 0.0, 0.8333, 0.2675], ["H", 0.0, 0.3333, 0.2675], ["O", 0.5127, 0.377, 0.8285], ["O", 0.2173, 0.1481, 0.7215], ["O", 0.9873, 0.9634, 0.816], ["Ti", 0.4971, 0.8251, 0.6945], ["Al", 0.0581, 0.2869, 0.7377], ["Ti", 0.5134, 0.9682, 0.8499], ["O", 0.9947, 0.8664, 0.7642], ["O", 0.2182, 0.1525, 0.7864], ["Ti", 0.4176, 0.6189, 0.7504], ["O", 0.9741, 0.4866, 0.6588], ["O", 0.0454, 0.4709, 0.8075], ["O", 0.0832, 0.7781, 0.8192], ["Al", 0.1447, 0.9444, 0.7927], ["Al", 0.7696, 0.2992, 0.7538], ["N", 0.0551, 0.1754, 0.9064], ["O", 0.3466, 0.6657, 0.9658], ["O", 0.5053, 0.006, 0.6593], ["Ti", 0.7303, 0.9764, 0.7562], ["O", 0.5269, 0.5612, 0.7702], ["N", 0.2994, 0.1512, 0.961], ["O", 0.9516, 0.3449, 0.8658], ["O", 0.8301, 0.9132, 0.9022], ["O", 0.5125, 0.5062, 0.6592], ["N", 0.7476, 0.1473, 0.9094], ["Al", 0.3604, 0.1345, 0.7412], ["O", 0.3347, 0.8186, 0.7114], ["O", 0.0319, 0.5372, 0.9621], ["Al", 0.4972, 0.6581, 0.9436], ["Al", 0.1452, 0.1631, 0.8709], ["Al", 0.8071, 0.8212, 0.8153], ["O", 0.6729, 0.3258, 0.66], ["O", 0.9979, 0.0213, 0.6606], ["O", 0.8268, 0.9212, 0.7204], ["Ti", 0.6751, 0.5184, 0.844], ["N", 0.1717, 0.3634, 0.9604], ["O", 0.8016, 0.1528, 0.963], ["Al", 0.3945, 0.2201, 0.8049], ["Ti", 0.611, 0.1554, 0.6889], ["Al", 0.4818, 0.2344, 0.8874], ["N", 0.2264, 0.459, 0.7459], ["O", 0.6715, 0.3282, 0.9597], ["O", 0.9936, 0.0441, 0.9614], ["Ti", 0.7091, 0.559, 0.9249], ["Ti", 0.1185, 0.5296, 0.7685], ["Al", 0.1923, 0.5389, 0.9425], ["O", 0.5145, 0.8156, 0.8774], ["O", 0.6316, 0.4244, 0.892], ["O", 0.0121, 0.609, 0.7092], ["O", 0.8562, 0.6616, 0.9607], ["O", 0.2427, 0.5593, 0.8559], ["N", 0.4912, 0.2673, 0.768], ["O", 0.0745, 0.8679, 0.7126], ["O", 0.7862, 0.6465, 0.807], ["Ti", 0.6138, 0.5764, 0.6942], ["Ti", 0.7669, 0.2149, 0.87], ["O", 0.0834, 0.9662, 0.8686], ["O", 0.8155, 0.4742, 0.84], ["Ti", 0.4192, 0.8872, 0.7711], ["O", 0.5629, 0.1642, 0.8607], ["O", 0.506, 0.6583, 0.7084], ["O", 0.3087, 0.6906, 0.7773], ["O", 0.8064, 0.6243, 0.6628], ["Ti", 0.0121, 0.0111, 0.7365], ["Ti", 0.3035, 0.685, 0.8853], ["O", 0.1847, 0.3308, 0.6595], ["Al", 0.0586, 0.1386, 0.8015], ["Ti", 0.848, 0.4885, 0.6862], ["Ti", 0.1657, 0.7845, 0.6949], ["Al", 0.8292, 0.0263, 0.6845], ["O", 0.0317, 0.6464, 0.7664], ["O", 0.2989, 0.0467, 0.8242], ["O", 0.4778, 0.9275, 0.811], ["O", 0.7765, 0.6085, 0.7241], ["O", 0.1274, 0.898, 0.9224], ["Ti", 0.1691, 0.1762, 0.6803], ["Ti", 0.169, 0.204, 0.9425], ["O", 0.307, 0.1567, 0.659], ["O", 0.4644, 0.1174, 0.7118], ["O", 0.711, 0.7272, 0.8508], ["O", 0.6825, 0.855, 0.6622], ["Al", 0.6655, 0.793, 0.8831], ["O", 0.4885, 0.0134, 0.9638], ["O", 0.6676, 0.0219, 0.7037], ["O", 0.9557, 0.3659, 0.7493], ["O", 0.1977, 0.8306, 0.9656], ["O", 0.1513, 0.6462, 0.9146], ["O", 0.2926, 0.9655, 0.7641], ["O", 0.6412, 0.8194, 0.9617], ["O", 0.8861, 0.6791, 0.9064], ["Al", 0.9588, 0.7155, 0.7379], ["O", 0.3233, 0.2342, 0.8816], ["O", 0.5241, 0.519, 0.9613], ["O", 0.3655, 0.7013, 0.6614], ["O", 0.1698, 0.8344, 0.6569], ["O", 0.0068, 0.1752, 0.7045], ["Al", 0.0928, 0.4075, 0.8408], ["O", 0.5227, 0.4181, 0.7159], ["Ti", 0.8721, 0.0867, 0.9256], ["Al", 0.311, 0.0034, 0.9423], ["Al", 0.1892, 0.9042, 0.849], ["O", 0.3505, 0.5881, 0.9156], ["O", 0.8253, 0.1584, 0.6591], ["Al", 0.6334, 0.1577, 0.9409], ["O", 0.7502, 0.3273, 0.7134], ["O", 0.6849, 0.1179, 0.7651], ["O", 0.4664, 0.1179, 0.9175], ["O", 0.7262, 0.8839, 0.7901], ["O", 0.7157, 0.0471, 0.8497], ["O", 0.7735, 0.4421, 0.7753], ["O", 0.1132, 0.2479, 0.8359], ["Al", 0.0494, 0.7086, 0.9383], ["Al", 0.9794, 0.8771, 0.9009], ["N", 0.9747, 0.1256, 0.764], ["Ti", 0.6091, 0.455, 0.7562], ["Ti", 0.9224, 0.5852, 0.8053], ["O", 0.3079, 0.8594, 0.8676], ["O", 0.621, 0.6589, 0.9126], ["N", 0.5302, 0.8389, 0.7457]]}, "structure_after_r2scan": {"lattice_angstrom": [[9.228, 5.328, 0.0], [-9.228, 5.328, 0.0], [0.0, 0.0, 44.013]], "sites_fractional": [["Si", 0.9972, 0.4971, 0.6217], ["Si", 0.1668, 0.832, 0.6206], ["Si", 0.9978, 0.9997, 0.6223], ["Si", 0.1689, 0.3334, 0.6225], ["Si", 0.3389, 0.6712, 0.6246], ["Si", 0.3295, 0.163, 0.622], ["Si", 0.5, 0.4987, 0.6225], ["Si", 0.6683, 0.8353, 0.6241], ["Si", 0.5002, 0.9982, 0.6221], ["Si", 0.6658, 0.3288, 0.6223], ["Si", 0.8269, 0.657, 0.6245], ["Si", 0.8318, 0.1646, 0.6229], ["C", 0.1676, 0.6641, 0.6089], ["C", 0.3337, 0.9992, 0.6078], ["C", 0.1648, 0.1649, 0.6076], ["C", 0.3343, 0.5016, 0.6093], ["C", 0.5025, 0.8335, 0.6085], ["C", 0.4989, 0.3306, 0.609], ["C", 0.667, 0.667, 0.6095], ["C", 0.8327, 0.9987, 0.6082], ["C", 0.6662, 0.1649, 0.6079], ["C", 0.8308, 0.497, 0.6079], ["C", 0.9953, 0.8292, 0.61], ["C", 0.0004, 0.3318, 0.609], ["Si", 0.1673, 0.6658, 0.5657], ["Si", 0.3338, 0.0002, 0.5652], ["Si", 0.166, 0.1663, 0.5652], ["Si", 0.3335, 0.5007, 0.5659], ["Si", 0.5006, 0.8332, 0.5657], ["Si", 0.4997, 0.3326, 0.5657], ["Si", 0.6671, 0.6672, 0.566], ["Si", 0.8328, 0.9995, 0.5655], ["Si", 0.6666, 0.1663, 0.5654], ["Si", 0.8325, 0.4996, 0.5653], ["Si", 0.998, 0.8321, 0.566], ["Si", 0.0001, 0.3328, 0.5657], ["C", 0.1667, 0.5, 0.5513], ["C", 0.3333, 0.8333, 0.5513], ["C", 0.1667, 1.0, 0.5513], ["C", 0.3333, 0.3333, 0.5513], ["C", 0.5, 0.6667, 0.5513], ["C", 0.5, 0.1667, 0.5513], ["C", 0.6667, 0.5, 0.5513], ["C", 0.8333, 0.8333, 0.5513], ["C", 0.6667, 1.0, 0.5513], ["C", 0.8333, 0.3333, 0.5513], ["C", 0.0, 0.6667, 0.5513], ["C", 0.0, 0.1667, 0.5513], ["Si", 0.1667, 0.5, 0.5082], ["Si", 0.3333, 0.8333, 0.5082], ["Si", 0.1667, 1.0, 0.5082], ["Si", 0.3333, 0.3333, 0.5082], ["Si", 0.5, 0.6667, 0.5082], ["Si", 0.5, 0.1667, 0.5082], ["Si", 0.6667, 0.5, 0.5082], ["Si", 0.8333, 0.8333, 0.5082], ["Si", 0.6667, 1.0, 0.5082], ["Si", 0.8333, 0.3333, 0.5082], ["Si", 0.0, 0.6667, 0.5082], ["Si", 0.0, 0.1667, 0.5082], ["C", 0.1667, 0.6667, 0.4939], ["C", 0.3333, 0.0, 0.4939], ["C", 0.1667, 0.1667, 0.4939], ["C", 0.3333, 0.5, 0.4939], ["C", 0.5, 0.8333, 0.4939], ["C", 0.5, 0.3333, 0.4939], ["C", 0.6667, 0.6667, 0.4939], ["C", 0.8333, 0.0, 0.4939], ["C", 0.6667, 0.1667, 0.4939], ["C", 0.8333, 0.5, 0.4939], ["C", 0.0, 0.8333, 0.4939], ["C", 0.0, 0.3333, 0.4939], ["Si", 0.1667, 0.6667, 0.451], ["Si", 0.3333, 0.0, 0.451], ["Si", 0.1667, 0.1667, 0.451], ["Si", 0.3333, 0.5, 0.451], ["Si", 0.5, 0.8333, 0.451], ["Si", 0.5, 0.3333, 0.451], ["Si", 0.6667, 0.6667, 0.451], ["Si", 0.8333, 0.0, 0.451], ["Si", 0.6667, 0.1667, 0.451], ["Si", 0.8333, 0.5, 0.451], ["Si", 0.0, 0.8333, 0.451], ["Si", 0.0, 0.3333, 0.451], ["C", 1.0, 0.5, 0.4368], ["C", 0.1667, 0.8333, 0.4368], ["C", 0.0, 0.0, 0.4368], ["C", 0.1667, 0.3333, 0.4368], ["C", 0.3333, 0.6667, 0.4368], ["C", 0.3333, 0.1667, 0.4368], ["C", 0.5, 0.5, 0.4368], ["C", 0.6667, 0.8333, 0.4368], ["C", 0.5, 1.0, 0.4368], ["C", 0.6667, 0.3333, 0.4368], ["C", 0.8333, 0.6667, 0.4368], ["C", 0.8333, 0.1667, 0.4368], ["Si", 1.0, 0.5, 0.3938], ["Si", 0.1667, 0.8333, 0.3938], ["Si", 0.0, 0.0, 0.3938], ["Si", 0.1667, 0.3333, 0.3938], ["Si", 0.3333, 0.6667, 0.3938], ["Si", 0.3333, 0.1667, 0.3938], ["Si", 0.5, 0.5, 0.3938], ["Si", 0.6667, 0.8333, 0.3938], ["Si", 0.5, 1.0, 0.3938], ["Si", 0.6667, 0.3333, 0.3938], ["Si", 0.8333, 0.6667, 0.3938], ["Si", 0.8333, 0.1667, 0.3938], ["C", 0.1667, 0.6667, 0.3795], ["C", 0.3333, 0.0, 0.3795], ["C", 0.1667, 0.1667, 0.3795], ["C", 0.3333, 0.5, 0.3795], ["C", 0.5, 0.8333, 0.3795], ["C", 0.5, 0.3333, 0.3795], ["C", 0.6667, 0.6667, 0.3795], ["C", 0.8333, 0.0, 0.3795], ["C", 0.6667, 0.1667, 0.3795], ["C", 0.8333, 0.5, 0.3795], ["C", 0.0, 0.8333, 0.3795], ["C", 0.0, 0.3333, 0.3795], ["H", 0.1667, 0.6667, 0.3552], ["H", 0.3333, 0.0, 0.3552], ["H", 0.1667, 0.1667, 0.3552], ["H", 0.3333, 0.5, 0.3552], ["H", 0.5, 0.8333, 0.3552], ["H", 0.5, 0.3333, 0.3552], ["H", 0.6667, 0.6667, 0.3552], ["H", 0.8333, 0.0, 0.3552], ["H", 0.6667, 0.1667, 0.3552], ["H", 0.8333, 0.5, 0.3552], ["H", 0.0, 0.8333, 0.3552], ["H", 0.0, 0.3333, 0.3552], ["Si", 0.0027, 0.5035, 1.0], ["Si", 0.173, 0.8338, 0.0023], ["Si", 0.9978, 0.0069, 0.9992], ["Si", 0.168, 0.3401, 0.9998], ["Si", 0.3363, 0.6682, 0.0028], ["Si", 0.3274, 0.1651, 0.9992], ["Si", 0.5042, 0.4999, 0.9994], ["Si", 0.6625, 0.8314, 0.9984], ["Si", 0.4971, 0.0005, 0.0015], ["Si", 0.6669, 0.3319, 0.9976], ["Si", 0.8369, 0.6662, 0.9983], ["Si", 0.828, 0.164, 0.9999], ["C", 0.1675, 0.6655, 0.016], ["C", 0.3332, 0.0025, 0.0156], ["C", 0.1644, 0.1704, 0.0143], ["C", 0.3375, 0.5011, 0.0149], ["C", 0.501, 0.8358, 0.0149], ["C", 0.5001, 0.3318, 0.0126], ["C", 0.6704, 0.668, 0.0131], ["C", 0.8293, 0.9978, 0.0137], ["C", 0.6652, 0.1677, 0.0144], ["C", 0.8332, 0.4994, 0.013], ["C", 0.002, 0.8369, 0.0121], ["C", 0.9974, 0.3337, 0.0133], ["Si", 0.1667, 0.666, 0.058], ["Si", 0.3334, 0.0008, 0.0577], ["Si", 0.1662, 0.1675, 0.057], ["Si", 0.3342, 0.4995, 0.0574], ["Si", 0.5006, 0.834, 0.0575], ["Si", 0.5001, 0.3328, 0.0564], ["Si", 0.6677, 0.667, 0.0565], ["Si", 0.8322, 0.9991, 0.0568], ["Si", 0.6664, 0.1673, 0.0571], ["Si", 0.8327, 0.4993, 0.0565], ["Si", 0.9998, 0.8342, 0.0565], ["Si", 0.9993, 0.3332, 0.0568], ["C", 0.1667, 0.5, 0.0714], ["C", 0.3333, 0.8333, 0.0714], ["C", 0.1667, 1.0, 0.0714], ["C", 0.3333, 0.3333, 0.0714], ["C", 0.5, 0.6667, 0.0714], ["C", 0.5, 0.1667, 0.0714], ["C", 0.6667, 0.5, 0.0714], ["C", 0.8333, 0.8333, 0.0714], ["C", 0.6667, 1.0, 0.0714], ["C", 0.8333, 0.3333, 0.0714], ["C", 0.0, 0.6667, 0.0714], ["C", 0.0, 0.1667, 0.0714], ["Si", 0.1667, 0.5, 0.1144], ["Si", 0.3333, 0.8333, 0.1144], ["Si", 0.1667, 1.0, 0.1144], ["Si", 0.3333, 0.3333, 0.1144], ["Si", 0.5, 0.6667, 0.1144], ["Si", 0.5, 0.1667, 0.1144], ["Si", 0.6667, 0.5, 0.1144], ["Si", 0.8333, 0.8333, 0.1144], ["Si", 0.6667, 1.0, 0.1144], ["Si", 0.8333, 0.3333, 0.1144], ["Si", 0.0, 0.6667, 0.1144], ["Si", 0.0, 0.1667, 0.1144], ["C", 0.1667, 0.6667, 0.1287], ["C", 0.3333, 0.0, 0.1287], ["C", 0.1667, 0.1667, 0.1287], ["C", 0.3333, 0.5, 0.1287], ["C", 0.5, 0.8333, 0.1287], ["C", 0.5, 0.3333, 0.1287], ["C", 0.6667, 0.6667, 0.1287], ["C", 0.8333, 0.0, 0.1287], ["C", 0.6667, 0.1667, 0.1287], ["C", 0.8333, 0.5, 0.1287], ["C", 0.0, 0.8333, 0.1287], ["C", 0.0, 0.3333, 0.1287], ["Si", 0.1667, 0.6667, 0.1716], ["Si", 0.3333, 0.0, 0.1716], ["Si", 0.1667, 0.1667, 0.1716], ["Si", 0.3333, 0.5, 0.1716], ["Si", 0.5, 0.8333, 0.1716], ["Si", 0.5, 0.3333, 0.1716], ["Si", 0.6667, 0.6667, 0.1716], ["Si", 0.8333, 0.0, 0.1716], ["Si", 0.6667, 0.1667, 0.1716], ["Si", 0.8333, 0.5, 0.1716], ["Si", 0.0, 0.8333, 0.1716], ["Si", 0.0, 0.3333, 0.1716], ["C", 1.0, 0.5, 0.1858], ["C", 0.1667, 0.8333, 0.1858], ["C", 0.0, 0.0, 0.1858], ["C", 0.1667, 0.3333, 0.1858], ["C", 0.3333, 0.6667, 0.1858], ["C", 0.3333, 0.1667, 0.1858], ["C", 0.5, 0.5, 0.1858], ["C", 0.6667, 0.8333, 0.1858], ["C", 0.5, 1.0, 0.1858], ["C", 0.6667, 0.3333, 0.1858], ["C", 0.8333, 0.6667, 0.1858], ["C", 0.8333, 0.1667, 0.1858], ["Si", 1.0, 0.5, 0.2288], ["Si", 0.1667, 0.8333, 0.2288], ["Si", 0.0, 0.0, 0.2288], ["Si", 0.1667, 0.3333, 0.2288], ["Si", 0.3333, 0.6667, 0.2288], ["Si", 0.3333, 0.1667, 0.2288], ["Si", 0.5, 0.5, 0.2288], ["Si", 0.6667, 0.8333, 0.2288], ["Si", 0.5, 1.0, 0.2288], ["Si", 0.6667, 0.3333, 0.2288], ["Si", 0.8333, 0.6667, 0.2288], ["Si", 0.8333, 0.1667, 0.2288], ["C", 0.1667, 0.6667, 0.2432], ["C", 0.3333, 0.0, 0.2432], ["C", 0.1667, 0.1667, 0.2432], ["C", 0.3333, 0.5, 0.2432], ["C", 0.5, 0.8333, 0.2432], ["C", 0.5, 0.3333, 0.2432], ["C", 0.6667, 0.6667, 0.2432], ["C", 0.8333, 0.0, 0.2432], ["C", 0.6667, 0.1667, 0.2432], ["C", 0.8333, 0.5, 0.2432], ["C", 0.0, 0.8333, 0.2432], ["C", 0.0, 0.3333, 0.2432], ["H", 0.1667, 0.6667, 0.2675], ["H", 0.3333, 0.0, 0.2675], ["H", 0.1667, 0.1667, 0.2675], ["H", 0.3333, 0.5, 0.2675], ["H", 0.5, 0.8333, 0.2675], ["H", 0.5, 0.3333, 0.2675], ["H", 0.6667, 0.6667, 0.2675], ["H", 0.8333, 0.0, 0.2675], ["H", 0.6667, 0.1667, 0.2675], ["H", 0.8333, 0.5, 0.2675], ["H", 0.0, 0.8333, 0.2675], ["H", 0.0, 0.3333, 0.2675], ["O", 0.5104, 0.3585, 0.829], ["O", 0.2113, 0.135, 0.7217], ["O", 0.9796, 0.9438, 0.8155], ["Ti", 0.4942, 0.8174, 0.6938], ["Al", 0.0596, 0.2716, 0.7381], ["Ti", 0.5002, 0.9448, 0.8492], ["O", 0.9885, 0.849, 0.7634], ["O", 0.2128, 0.137, 0.7881], ["Ti", 0.4175, 0.606, 0.7503], ["O", 0.9776, 0.4915, 0.6588], ["O", 0.0401, 0.4515, 0.8074], ["O", 0.0768, 0.7627, 0.8188], ["Al", 0.1378, 0.9285, 0.7925], ["Al", 0.7752, 0.291, 0.753], ["N", 0.047, 0.1589, 0.907], ["O", 0.344, 0.66, 0.9656], ["O", 0.504, 0.0001, 0.6593], ["Ti", 0.7301, 0.9668, 0.7565], ["O", 0.5276, 0.5503, 0.7704], ["N", 0.2954, 0.1431, 0.961], ["O", 0.934, 0.3248, 0.8652], ["O", 0.8247, 0.899, 0.9021], ["O", 0.509, 0.5009, 0.6593], ["N", 0.7371, 0.1232, 0.9101], ["Al", 0.3549, 0.1191, 0.7407], ["O", 0.331, 0.8081, 0.712], ["O", 0.0303, 0.5316, 0.9625], ["Al", 0.4952, 0.6512, 0.9437], ["Al", 0.1381, 0.1475, 0.8715], ["Al", 0.7986, 0.804, 0.8151], ["O", 0.6738, 0.3227, 0.6601], ["O", 0.9951, 0.0166, 0.6604], ["O", 0.8215, 0.907, 0.7196], ["Ti", 0.6702, 0.5036, 0.8447], ["N", 0.1696, 0.3558, 0.9604], ["O", 0.7995, 0.1479, 0.9631], ["Al", 0.3891, 0.2025, 0.8054], ["Ti", 0.6125, 0.1484, 0.6887], ["Al", 0.4781, 0.222, 0.8867], ["N", 0.2279, 0.4445, 0.7461], ["O", 0.6695, 0.3228, 0.9595], ["O", 0.9905, 0.0374, 0.9617], ["Ti", 0.7045, 0.5477, 0.9247], ["Ti", 0.1172, 0.5148, 0.7691], ["Al", 0.1893, 0.5299, 0.9429], ["O", 0.5027, 0.794, 0.877], ["O", 0.6265, 0.4118, 0.8912], ["O", 0.011, 0.5934, 0.7101], ["O", 0.8552, 0.657, 0.9603], ["O", 0.2298, 0.5344, 0.8569], ["N", 0.4824, 0.2531, 0.768], ["O", 0.0754, 0.8517, 0.7125], ["O", 0.7788, 0.631, 0.8064], ["Ti", 0.6125, 0.5696, 0.6938], ["Ti", 0.7545, 0.1829, 0.8704], ["O", 0.0772, 0.9517, 0.8685], ["O", 0.8142, 0.4662, 0.8397], ["Ti", 0.4091, 0.8676, 0.7702], ["O", 0.5581, 0.1439, 0.8609], ["O", 0.5057, 0.6523, 0.7083], ["O", 0.3068, 0.672, 0.7776], ["O", 0.8043, 0.6203, 0.6625], ["Ti", 0.0053, 0.9926, 0.7356], ["Ti", 0.2946, 0.6653, 0.8854], ["O", 0.1801, 0.326, 0.6598], ["Al", 0.0508, 0.1202, 0.8021], ["Ti", 0.8441, 0.4827, 0.6861], ["Ti", 0.1626, 0.7659, 0.6938], ["Al", 0.8274, 0.0189, 0.6839], ["O", 0.0312, 0.6319, 0.7667], ["O", 0.2967, 0.0283, 0.8245], ["O", 0.4735, 0.911, 0.8099], ["O", 0.7779, 0.5957, 0.7223], ["O", 0.1212, 0.8856, 0.9223], ["Ti", 0.1678, 0.1723, 0.6802], ["Ti", 0.167, 0.1971, 0.9427], ["O", 0.3059, 0.1542, 0.6591], ["O", 0.4659, 0.1091, 0.7121], ["O", 0.7048, 0.7121, 0.8506], ["O", 0.68, 0.8503, 0.662], ["Al", 0.6606, 0.7817, 0.8826], ["O", 0.4864, 0.0083, 0.9641], ["O", 0.6662, 0.0138, 0.704], ["O", 0.9591, 0.3528, 0.749], ["O", 0.1974, 0.8258, 0.9657], ["O", 0.1473, 0.6357, 0.9148], ["O", 0.2857, 0.9519, 0.7639], ["O", 0.6401, 0.8153, 0.9613], ["O", 0.878, 0.6643, 0.9055], ["Al", 0.9589, 0.6991, 0.7375], ["O", 0.3169, 0.2182, 0.8814], ["O", 0.5204, 0.5132, 0.9617], ["O", 0.3609, 0.696, 0.6615], ["O", 0.1721, 0.8354, 0.6571], ["O", 0.0019, 0.1621, 0.7048], ["Al", 0.0789, 0.386, 0.8414], ["O", 0.5193, 0.4099, 0.7157], ["Ti", 0.8653, 0.0685, 0.927], ["Al", 0.3093, 0.9963, 0.9423], ["Al", 0.1818, 0.8879, 0.8489], ["O", 0.3458, 0.5748, 0.9161], ["O", 0.8216, 0.1535, 0.6595], ["Al", 0.6312, 0.1496, 0.9415], ["O", 0.7511, 0.3182, 0.7132], ["O", 0.6938, 0.1125, 0.7653], ["O", 0.4638, 0.1098, 0.9176], ["O", 0.7207, 0.87, 0.79], ["O", 0.7032, 0.0144, 0.8505], ["O", 0.7697, 0.4294, 0.7742], ["O", 0.1001, 0.2274, 0.8368], ["Al", 0.0483, 0.7, 0.9393], ["Al", 0.973, 0.8627, 0.9008], ["N", 0.9726, 0.108, 0.7638], ["Ti", 0.6018, 0.4377, 0.7557], ["Ti", 0.9147, 0.5718, 0.8049], ["O", 0.2989, 0.8391, 0.867], ["O", 0.6154, 0.6473, 0.9125], ["N", 0.5272, 0.8295, 0.7455]]}, "definitions": "The barrier for holes is the channel's valence edge less the insulator's, and that for electrons is the insulator's conduction edge less the channel's. By our own rule, the glass's valence edge passes over one filled level for every 20 anions, which in oxides usually puts it 0.2 to 0.7 eV under the highest, and with nitrogen can put it further. Its conduction edge passes over up to as many empty levels that are spread over fewer than ten atoms.", "run_times": ["r²SCAN and HSE06 on the channel's crystal (8 atoms): 8 s on 16 vCPUs (Intel Xeon).", "melt, quench and vibrations of the glass with PET-MAD, 6 runs (112 atoms): 2,227 to 2,305 s each on 4 vCPUs (AMD EPYC).", "r²SCAN relaxation of the glass in the DFT code, 6 runs (112 atoms): 220 to 938 s each on 16 vCPUs (AMD EPYC).", "levels of the glass in the DFT code, once with HSE06 and twice with dielectric-dependent PBE0, 6 runs (112 atoms): 280 to 652 s each on 16 vCPUs (AMD EPYC).", "melt and quench of the insulator on the channel with PET-MAD, 10 runs (286 atoms): 1,149 to 1,567 s each on 16 vCPUs (AMD EPYC).", "r²SCAN relaxation of the stack in the DFT code, 10 runs (382 atoms): 192 to 614 s each on 16 vCPUs (Intel Xeon)."]}